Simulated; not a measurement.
{"material": "amorphous Nd₀.₆Sc₀.₄O₁.₅ on GaN", "family": "amorphous insulators on GaN and silicon carbide", "design": {"channel": "GaN", "host": "Nd", "guest": "Sc", "share": 0.4, "nitrogen": 0}, "what": "one cell of amorphous Nd₀.₆Sc₀.₄O₁.₅", "formula": "Nd24Sc16O60", "method": "Quenched from the melt with the learned potential PET-MAD, which also gave the vibrations, and relaxed with its cell in r²SCAN (our DFT code). The gap with vibrations is from one snapshot, so its difference from the gap at rest is noisy. A gap is at Γ. It passes over one filled level for every 20 anions, and up to as many empty ones that are spread over fewer than ten atoms. The optical permittivity is from r²SCAN in VASP.", "check_against_measurements": {"summary": "Barriers for holes were compared with 18 photoemission values from three groups, mostly of simple oxides on GaN. A change of insulator within one group's values was 0.63 eV off, against 1.03 eV for predicting no change, but among the metal oxides alone it was hardly better than predicting no change. Barriers for electrons failed the same check (1.6 eV off, no better than no change), and oxynitrides, the interface's own dipole and the other properties are unchecked.", "properties": {"barrier for holes": {"bar": "missed, with an error in a change of 0.63 eV, where 0.5 was allowed and predicting no change gives 1.03", "least_change_taken_as_resolved": "0.65 eV"}}, "failed": {"barrier for electrons": "an error in a change of 1.63 eV, against a bar of 0.50 and 1.60 for predicting no change"}}, "known_limit": "Against 12 measured cases on GaN and SiC, ten of this method's conduction edges were within about 0.8 eV, as often high as low. MgO's was about 3 eV too low, and that of an oxide of Al and Ti 1.5 eV too high. So a change in the barrier for electrons between insulators was no better than predicting none. Where our DFT code holds a lanthanide's 4f shell in the core, it uses pslibrary's PAW files with an added f projector. That projector was set by agreement with VASP, so a repeat in VASP isn't wholly independent.", "caveats": ["The learned potential treated Nd as La. DFT has Nd with its 4f shell in the core, so the edges leave out any 4f levels.", "By our own rule, a cell is partly crystallised if its cations' strongest Bragg peak is over half a perfect crystal's. Glassy ones have 0.15 to 0.4 of it, and some lie between.", "The hybrid's gaps of these glasses can miss those of real films by about 2 eV either way. Silica's is 9.9 eV against a measured 8.9 (Afanas'ev and Stesmans, 2000), and MgO's barriers on GaN are 2.3 eV for holes and 0.1 for electrons, against a measured 1.2 and 2.8 (Supardan and colleagues, 2019)."], "quench_ps": 13.8, "partly_crystallised": false, "density_g_cm3": 5.406, "optical_permittivity_zz": 3.995, "gap_ev": {"r2scan": 3.961, "hse06": 4.94, "dielectric_dependent_pbe0": 5.678, "dielectric_dependent_pbe0_with_vibrations": 5.254}, "cations": {"Nd": {"anions_around": 6.417, "median_bond_angstrom": 2.414}, "Sc": {"anions_around": 5.375, "median_bond_angstrom": 2.084}}, "largest_force_left_ev_angstrom": 0.044, "structure_from_learned_potential": {"lattice_angstrom": [[11.794, 0.0, 0.0], [0.0, 11.794, 0.0], [0.0, 0.0, 11.794]], "sites_fractional": [["O", 0.7016, 0.6607, 0.9299], ["Sc", 0.4374, 0.9248, 0.6288], ["O", 0.9441, 0.6056, 0.7723], ["O", 0.4875, 0.0656, 0.5546], ["Nd", 0.9479, 0.3723, 0.0937], ["Sc", 0.1811, 0.9133, 0.7136], ["O", 0.3889, 0.5938, 0.4291], ["Nd", 0.3591, 0.9941, 0.1902], ["O", 0.3068, 0.9542, 0.3795], ["O", 0.4956, 0.3867, 0.9383], ["Nd", 0.0242, 0.7871, 0.2249], ["O", 0.255, 0.2109, 0.8928], ["Sc", 0.9197, 0.8904, 0.7897], ["O", 0.7851, 0.7946, 0.7499], ["O", 0.397, 0.4256, 0.1592], ["Nd", 0.5797, 0.0665, 0.3911], ["Nd", 0.1323, 0.1391, 0.0397], ["Nd", 0.4146, 0.0844, 0.9076], ["O", 0.0667, 0.0009, 0.8424], ["Nd", 0.6689, 0.1001, 0.6574], ["O", 0.3271, 0.0112, 0.7402], ["O", 0.9368, 0.1698, 0.0987], ["Sc", 0.7409, 0.2769, 0.318], ["Nd", 0.9803, 0.6594, 0.555], ["O", 0.2473, 0.2315, 0.4777], ["O", 0.8921, 0.3399, 0.2955], ["O", 0.6967, 0.2403, 0.4794], ["O", 0.1513, 0.4207, 0.3821], ["O", 0.0827, 0.7758, 0.4132], ["Sc", 0.5195, 0.624, 0.5565], ["Sc", 0.1059, 0.8861, 0.9759], ["O", 0.5476, 0.1808, 0.7963], ["Nd", 0.5244, 0.5739, 0.8703], ["O", 0.7604, 0.1173, 0.2643], ["O", 0.6662, 0.6403, 0.65], ["O", 0.0348, 0.2408, 0.6598], ["O", 0.9592, 0.8029, 0.932], ["O", 0.5429, 0.9797, 0.0249], ["O", 0.149, 0.02, 0.5739], ["Sc", 0.9432, 0.0712, 0.2414], ["Nd", 0.7214, 0.4133, 0.593], ["Nd", 0.2762, 0.7653, 0.4384], ["Nd", 0.9181, 0.1558, 0.8154], ["O", 0.1479, 0.3351, 0.1027], ["O", 0.6857, 0.4639, 0.7914], ["O", 0.826, 0.7716, 0.5018], ["Sc", 0.1963, 0.0805, 0.4166], ["O", 0.4164, 0.1833, 0.1131], ["Nd", 0.265, 0.3149, 0.2567], ["Sc", 0.69, 0.8147, 0.6038], ["O", 0.8987, 0.9223, 0.3101], ["O", 0.7971, 0.0086, 0.8959], ["O", 0.029, 0.8304, 0.6664], ["O", 0.0431, 0.9644, 0.1273], ["O", 0.8583, 0.6947, 0.2376], ["O", 0.1377, 0.7307, 0.0592], ["O", 0.7632, 0.256, 0.7396], ["Nd", 0.2843, 0.4494, 0.5287], ["Nd", 0.0275, 0.4216, 0.751], ["O", 0.0209, 0.1134, 0.3889], ["O", 0.6202, 0.6648, 0.1859], ["O", 0.2147, 0.8023, 0.8578], ["Nd", 0.2246, 0.187, 0.6828], ["O", 0.6095, 0.3508, 0.2414], ["O", 0.5271, 0.7918, 0.5277], ["Sc", 0.7773, 0.621, 0.7848], ["O", 0.4861, 0.762, 0.9608], ["Nd", 0.6558, 0.8585, 0.8915], ["Sc", 0.5429, 0.8123, 0.1231], ["O", 0.9072, 0.5666, 0.0387], ["Sc", 0.0201, 0.6439, 0.9435], ["O", 0.2962, 0.8111, 0.6257], ["O", 0.2297, 0.3922, 0.7102], ["O", 0.7236, 0.8409, 0.0924], ["Sc", 0.3146, 0.7475, 0.0059], ["O", 0.7042, 0.9624, 0.4903], ["O", 0.3744, 0.789, 0.1631], ["Nd", 0.9518, 0.955, 0.5114], ["O", 0.5624, 0.926, 0.2588], ["Sc", 0.5211, 0.3118, 0.0967], ["O", 0.9867, 0.3144, 0.9101], ["O", 0.6034, 0.5056, 0.4625], ["O", 0.2109, 0.1274, 0.2395], ["O", 0.865, 0.018, 0.6726], ["O", 0.583, 0.918, 0.7165], ["Nd", 0.0091, 0.313, 0.4553], ["Nd", 0.5192, 0.5287, 0.2841], ["Sc", 0.6401, 0.306, 0.86], ["Nd", 0.2749, 0.4041, 0.9534], ["O", 0.2606, 0.9739, 0.0198], ["Nd", 0.2496, 0.6409, 0.7495], ["O", 0.424, 0.5667, 0.6845], ["O", 0.9114, 0.4576, 0.5665], ["O", 0.1687, 0.5974, 0.574], ["O", 0.6708, 0.249, 0.0171], ["Sc", 0.7729, 0.6741, 0.0912], ["Nd", 0.7344, 0.8169, 0.327], ["O", 0.3392, 0.5941, 0.9318], ["Nd", 0.7212, 0.0638, 0.0733], ["O", 0.1293, 0.5258, 0.8869]]}, "structure_after_r2scan": {"lattice_angstrom": [[11.66, 0.066, 0.194], [0.066, 11.827, 0.184], [0.194, 0.184, 11.457]], "sites_fractional": [["O", 0.6921, 0.6601, 0.9368], ["Sc", 0.4355, 0.9288, 0.5993], ["O", 0.9381, 0.6042, 0.7688], ["O", 0.493, 0.0777, 0.5456], ["Nd", 0.966, 0.372, 0.0803], ["Sc", 0.175, 0.9048, 0.6948], ["O", 0.3885, 0.5963, 0.4421], ["Nd", 0.3695, 0.0032, 0.187], ["O", 0.3222, 0.963, 0.3869], ["O", 0.4826, 0.3811, 0.9551], ["Nd", 0.0202, 0.793, 0.2276], ["O", 0.2728, 0.193, 0.889], ["Sc", 0.9098, 0.8988, 0.7917], ["O", 0.7782, 0.7979, 0.7532], ["O", 0.413, 0.4177, 0.1967], ["Nd", 0.5825, 0.0861, 0.3736], ["Nd", 0.1361, 0.1372, 0.0319], ["Nd", 0.4089, 0.0506, 0.8744], ["O", 0.063, 0.0101, 0.8387], ["Nd", 0.6666, 0.1034, 0.6499], ["O", 0.3167, 0.0062, 0.7117], ["O", 0.9353, 0.1719, 0.0761], ["Sc", 0.7578, 0.2865, 0.3119], ["Nd", 0.982, 0.664, 0.5549], ["O", 0.2341, 0.2314, 0.4748], ["O", 0.9162, 0.3306, 0.2803], ["O", 0.7097, 0.2472, 0.4785], ["O", 0.1584, 0.4266, 0.382], ["O", 0.0973, 0.7657, 0.406], ["Sc", 0.5215, 0.6228, 0.5668], ["Sc", 0.1037, 0.8898, 0.972], ["O", 0.5367, 0.1776, 0.7918], ["Nd", 0.519, 0.5687, 0.8946], ["O", 0.7593, 0.1284, 0.2564], ["O", 0.6763, 0.6397, 0.6414], ["O", 0.0234, 0.2466, 0.6542], ["O", 0.9567, 0.8046, 0.933], ["O", 0.5279, 0.9802, 0.0249], ["O", 0.1329, 0.0202, 0.567], ["Sc", 0.9395, 0.0788, 0.2316], ["Nd", 0.7283, 0.4122, 0.601], ["Nd", 0.2929, 0.7694, 0.4067], ["Nd", 0.9086, 0.1622, 0.8216], ["O", 0.1624, 0.3336, 0.0912], ["O", 0.6765, 0.4643, 0.7983], ["O", 0.8308, 0.7784, 0.4993], ["Sc", 0.1936, 0.08, 0.4119], ["O", 0.473, 0.1761, 0.2125], ["Nd", 0.2639, 0.3135, 0.2578], ["Sc", 0.689, 0.819, 0.6022], ["O", 0.8913, 0.9301, 0.3031], ["O", 0.7859, 0.0058, 0.8979], ["O", 0.0187, 0.8313, 0.6615], ["O", 0.0437, 0.9693, 0.1227], ["O", 0.8578, 0.6979, 0.2399], ["O", 0.1306, 0.7316, 0.0648], ["O", 0.7553, 0.2574, 0.7409], ["Nd", 0.2813, 0.4474, 0.5284], ["Nd", 0.0365, 0.43, 0.7361], ["O", 0.0176, 0.1155, 0.3815], ["O", 0.6188, 0.6704, 0.2063], ["O", 0.2156, 0.8054, 0.855], ["Nd", 0.2059, 0.1782, 0.6843], ["O", 0.6473, 0.3825, 0.2252], ["O", 0.5366, 0.7902, 0.5153], ["Sc", 0.7704, 0.6196, 0.7868], ["O", 0.4803, 0.7593, 0.9761], ["Nd", 0.6474, 0.8553, 0.8943], ["Sc", 0.5359, 0.8086, 0.1368], ["O", 0.903, 0.5596, 0.0362], ["Sc", 0.0165, 0.6443, 0.9388], ["O", 0.2934, 0.8037, 0.6083], ["O", 0.2395, 0.3718, 0.7153], ["O", 0.7154, 0.8393, 0.0916], ["Sc", 0.3061, 0.7437, 0.0196], ["O", 0.7092, 0.9681, 0.4904], ["O", 0.364, 0.7894, 0.1907], ["Nd", 0.9385, 0.9607, 0.5072], ["O", 0.5662, 0.9323, 0.2587], ["Sc", 0.5352, 0.3107, 0.1205], ["O", 0.0208, 0.305, 0.8964], ["O", 0.5894, 0.4868, 0.484], ["O", 0.2168, 0.127, 0.2268], ["O", 0.8607, 0.0294, 0.6738], ["O", 0.5649, 0.9209, 0.7179], ["Nd", 0.0147, 0.3115, 0.4539], ["Nd", 0.5288, 0.5249, 0.3008], ["Sc", 0.6219, 0.3003, 0.8602], ["Nd", 0.2728, 0.3913, 0.9221], ["O", 0.2652, 0.9699, 0.018], ["Nd", 0.2572, 0.647, 0.7525], ["O", 0.434, 0.5746, 0.7114], ["O", 0.9152, 0.4616, 0.558], ["O", 0.1523, 0.567, 0.6067], ["O", 0.6637, 0.2386, 0.0151], ["Sc", 0.7705, 0.6723, 0.0984], ["Nd", 0.73, 0.8239, 0.3293], ["O", 0.3294, 0.593, 0.9464], ["Nd", 0.7036, 0.0561, 0.0764], ["O", 0.1296, 0.53, 0.878]]}, "run_times": ["r²SCAN and HSE06 on the channel's crystal in our DFT code (4 atoms): 11 s on 16 vCPUs (Intel Xeon).", "melt, quench and vibrations of the glass with PET-MAD, 6 runs (100 atoms): 854 to 1,808 s each on 4 vCPUs (AMD EPYC, Intel Xeon).", "r²SCAN relaxation of the glass in our DFT code, 6 runs (100 atoms): 264 to 701 s each on 16 vCPUs (AMD EPYC, Intel Xeon).", "levels of the glass in our DFT code, once with HSE06 and twice with dielectric-dependent PBE0, 6 runs (100 atoms): 231 to 474 s each on 16 vCPUs (AMD EPYC, Intel Xeon).", "melt and quench of the insulator on the channel with PET-MAD, 10 runs (277 atoms): 620 to 1,529 s each on 16 vCPUs (AMD EPYC, Intel Xeon).", "r²SCAN relaxation of the stack in our DFT code, 10 runs (367 atoms): 399 to 919 s each on 16 vCPUs (AMD EPYC, Intel Xeon)."]}